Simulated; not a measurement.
{"formula": "LaNiCu2", "space_group": "P-1", "property": "optical response and colour of a metal", "method": {"name": "r²SCAN", "program": "dft", "known_error": "In our tests on 21 metals, its reflectance near 633 nm missed the measured one by 4 percentage points in the median, but by 19 to 28 in copper, TiN and AuAl₂, and in an earlier test by 38 in VN."}, "notes": ["The spectrum is that of independent particles, without local fields or spin–orbit coupling. The free electrons' damping isn't calculated, but taken as 0.1 eV. The transitions between bands are smeared by 0.1 eV, and their lifetimes, which would smooth peaks and dips, are left out.", "A reflectance is a flat surface's at normal incidence, and the colour is that of its mirror reflection in daylight. They and ε are means over polarisations. The film is free-standing and has that mean ε, and the sunlight is AM1.5G. The sphere is far smaller than the wavelength, and a value for a range is a mean over photon energy.", "r²SCAN puts the filled d bands of Cu too high, so any transitions from them begin too low, in a true metal by some tenths of an eV. r²SCAN misplaces the f levels of La, so the transitions from or to them are unreliable.", "The lowest plasmon is taken as the first energy at which ε₁ rises through zero with an ε₂ under 2, or under 5 if that zero is sharp. The strongest peak of energy loss can lie far higher. Over 8 eV ε₁ often grazes zero, so the plasmon can be many eV wide, and another zero could have counted. Its energy hasn't been tested against measurement."], "values": {"unscreened_plasma_energy_of_free_electrons_eV": 3.3, "least_unscreened_plasma_energy_over_polarisations_eV": 2.78, "polarisation_of_plasmon_and_onset": "in the direction in which the crystal conducts best", "lowest_plasmon_eV": 11.73, "interband_onset_eV": null, "reflectance_percent": {"450 nm": 52, "550 nm": 53, "633 nm": 54, "650 nm": 54}, "permittivity_at_633_nm": {"ε1": 0.48, "ε2": 20}, "interband_ε2": {"0.5 eV": 73, "0.75 eV": 44, "1 eV": 35, "1.25 eV": 26, "1.5 eV": 20, "2 eV": 20, "3 eV": 13, "5 eV": 7.1}, "colour_CIELAB": {"L*": 78, "a*": 0, "b*": 2, "C*": 2}, "sunlight_absorbed_by_an_opaque_piece_percent": 43, "daylight_through_a_10_nm_film_percent": 24, "width_of_hyperbolic_range_eV": 0.0, "absorption_of_a_small_sphere_in_water_um2_per_um3": {"400 to 700 nm": 16, "700 to 1350 nm": 5.8}, "mean_interband_ε2_from_800_to_2500_nm": 36}, "structure": {"cell": {"a": 4.816, "b": 5.232, "c": 6.552, "alpha": 95.61, "beta": 106, "gamma": 117.13}, "sites": [["La", "2i", 0.126, 0.4192, 0.2744], ["Ni", "2i", 0.2417, 0.9938, 0.4897], ["Cu", "2i", 0.2714, 0.2499, 0.852], ["Cu", "2i", 0.3982, 0.0229, 0.1616]], "relaxed_in": "r²SCAN", "starting_structure": "a calculated one from the Alexandria database"}, "ground_state": {"method": "r²SCAN", "program": "dft", "energy_above_hull_meV_per_atom": 21, "magnetic_order": "none"}, "notes_on_the_results": {"notes": ["The free electrons' plasma energy is 3.30 eV (4.0 at 20° from c, 3.0 at 14° from a and 2.8 at 17° from b). The plasmon is given for light polarised in the direction in which the crystal conducts best. With the transitions between bands, the lowest plasmon lies at 11.73 eV, where that polarisation's ε₁ rises through zero and ε₂, with the free electrons' part, is 1.0.", "For light polarised in the direction in which the crystal conducts best, the ε₂ of the transitions between bands is already over 1 at 0.3 eV, the lowest energy that is looked at, so no onset is given. A clear window, in which it stays under 1 just above the plasmon, is looked for only where the plasmon lies under 5 eV.", "At 633 nm, by axis, ε is −3.2 + 21i at 29° from a, −1.5 + 19i at 48° from c and 6.2 + 20i at 30° from b. Depending on the polarisation, the reflectance runs from 49 to 57%, a contrast of 8 points.", "The absorption of a small sphere of it in water has no strong, clear peak between 0.5 and 5 eV, but rises to 75 μm² per μm³ by 5 eV. The sphere's plasmon needs ε₁ near −3.5 and a small ε₂.", "From 1.28 eV to 3.32 eV, ε₁ is negative for one polarisation and positive for another, and that is the widest of several such stretches. But to count as hyperbolic it has to be larger in size than ε₂ in both, and no such range is 0.05 eV wide. Within that stretch it comes nearest at 2.35 eV, where ε is −4.1 + 17i at 13° from a and 4.5 + 20i at 35° from b."]}, "run_times": {"this_property": ["r²SCAN single point with independent-particle optics (8 atoms, 480 k-points, 75 empty bands, k·p interpolation between the k-points): 82 min on 16 vCPUs (AMD EPYC)."]}}